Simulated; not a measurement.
{"formula": "KCuPu2S4", "space_group": "Cmcm", "property": "refractive index and optical absorption", "method": {"name": "r²SCAN by independent particles, moved to HSE06's gap, without excitons, local fields, phonons or spin–orbit coupling", "program": "dft", "known_error": "We have no test on magnets, and in our tests on 54 other crystals with direct gaps over 1.2 eV, it missed the refractive index measured below the gap by 3% on average."}, "notes": ["Spin–orbit coupling, which is left out, splits a partly filled f shell, and may change the gap and this spectrum markedly.", "The onsets share the error of HSE06's gap. We have no test on such magnets, and in our tests on four magnetic dioxides of actinides HSE06 missed the measured gap by 0.3 eV on average.", "The remaining notes are on the crystal's structure and ground state.", "A partly filled 5f shell has several states in r²SCAN, and a calculation can end in one that is up to 0.1 eV per atom above the lowest, with another gap and another ranking of the magnetic orders.", "r²SCAN puts the filled 5f levels of plutonium too high and the empty ones too low, so the real gap may be much wider than r²SCAN's.", "r²SCAN can choose the wrong magnetic order, or give one to a crystal that really has none."], "caution": "Some of these results are doubtful; see the notes after them.", "structure": {"cell": {"a": 4.019, "b": 13.859, "c": 13.773}, "sites": [["K", "4c", 0, 0.1081, 0.25], ["Cu", "4c", 0, 0.8375, 0.25], ["Pu", "8f", 0, 0.3672, 0.0602], ["S", "4a", 0, 0, 0], ["S", "4c", 0, 0.4299, 0.25], ["S", "8f", 0, 0.2602, 0.6137]], "relaxed_in": "r²SCAN", "starting_structure": "a calculated one from the Alexandria database"}, "values": {"refractive_index_at_long_wavelengths": 2.62, "electronic_permittivity": 6.85, "refractive_index_at_589_nm": 3.1, "refractive_index_at_589_nm_by_polarisation": {"along a": 3.82, "along b": 2.58, "along c": 2.79}, "birefringence_at_long_wavelengths": 0.208, "birefringence_at_589_nm": 1.24, "abbe_number": null, "onset_of_direct_absorption_at_1_per_μm_eV": 1.47, "onset_above_band_gap_eV": 0.03, "onset_of_direct_absorption_at_10_per_μm_eV": 1.6, "direct_absorption_at_589_nm_per_μm": 11, "efficiency_of_an_ideal_solar_cell_0.5_μm_thick_by_direct_absorption_percent": 31.8}, "ground_state": {"method": "r²SCAN", "program": "dft", "energy_above_hull_meV_per_atom": 0, "magnetic_order": "antiferromagnetic"}, "notes_on_the_results": {"notes": ["Every transition is moved up by 0.99 eV, which makes the least direct gap 1.45 eV, as in HSE06. That is also its band gap.", "The transition across r²SCAN's least direct gap is weak: its Kane energy 2|p|²/m is 0.02 eV, as a mean over polarisations (0.00 along a, 0.00 along b and 0.06 along c). The first transition at that point whose mean Kane energy is 1 eV or more lies 2.70 eV higher.", "Some polarisation reaches 1 per μm at 1.45 eV, and at 1.55 eV all of them do, a spread of 0.10 eV. By axis, it is first reached at 1.55 eV along a, 1.48 eV along b and 1.45 eV along c.", "Up to 8 eV, the mean ε₂, smoothed by 0.1 eV, has 5 peaks, of which the lowest in energy and the most prominent are 3.7 at 1.7 eV, 3.3 at 2.2 eV, 4.6 at 4.0 eV and 5.7 at 4.9 eV.", "Light of 589 nm lies above the direct gap, so the index there is the real part of a complex one, which we haven't tested and which can change fast with the wavelength. The mean index doesn't rise from 656 nm to 486, where it is 2.66 and 2.51, so it has no Abbe number.", "Sunlight (AM1.5G) offers 31.0 mA/cm² above the band gap of 1.45 eV, of which a film 500 nm thick on a mirror, with no reflection at its front, absorbs 30.1. With only the radiative loss of a perfect absorber with that gap, a film's efficiency would be 31.8%. That is as uncertain as the absorption near the edge.", "The shift exceeds the gap that it corrects, so the strength of the absorption near the edge is uncertain. Where that absorption is strong, the index is uncertain too, even at long wavelengths. In a magnet one shift for all transitions is crude, and those within an ion's own shell, which colour many such crystals, are missing. With Pu, spin–orbit coupling could lower the edge by anything from almost nothing to about 1.2 eV, and no value from this spectrum is corrected for that. If p, d or f levels of Pu form a band edge, spin–orbit coupling mixes them, which can brighten a weak or forbidden transition, though not one that parity forbids, and can shrink the spread between polarisations. r²SCAN misplaces the f levels of Pu, so the transitions from or to them are unreliable.", "The remaining notes are on the crystal's structure and ground state.", "The ground state's moments on plutonium are the spins alone, without the orbital moments that spin–orbit coupling brings. The real moments on plutonium, and their order, may be quite different, or they may vanish.", "The ground state's band edges weren't searched for again with spin–orbit coupling, so its gap with that may be too wide."]}, "run_times": {"this_property": ["HSE06 single point with band energies, 2 runs (32 atoms, 12 k-points, bands at 7 k-points, spin-polarised): 22 to 51 min each on 32 vCPUs (Intel Xeon).", "PBEsol+U single point, 2 runs (32 atoms, 4 k-points, spin-polarised): 78 to 86 s each on 4 vCPUs (Intel Xeon).", "PBEsol+U search for the lowest filling of the orbitals (32 atoms, 4 k-points, spin-polarised, light settings): 13 min on 4 vCPUs (Intel Xeon).", "r²SCAN single point with independent-particle optics, 2 runs (32 atoms, 48 k-points, spin-polarised): 2.4 min (1 k-point for the optics, 136 empty bands) and 66 min (237 empty bands, k·p interpolation between the k-points) on 16 vCPUs (Intel Xeon).", "Together these used 59 vCPU-hours."]}}